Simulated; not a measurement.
{"formula": "Hf2TiFe3", "space_group": "P4/mmm", "property": "magnetic moments under pressure", "method": {"name": "r²SCAN, from cells of slightly less and more volume with the shape and atoms relaxed, at 0 K", "program": "dft", "known_error": "In our tests of r²SCAN on three strongly magnetic metals, the net moment's fall with pressure was within 12% of the measured one in two of them, but three times too small in YFe₂, and in 29 crystals whose d ln m/d ln V was 1 or more, another meta-GGA found no magnetic order in half, and typically differed by a factor of two in the rest."}, "notes": ["The values leave out spin–orbit coupling.", "The remaining notes are on the crystal's structure and ground state.", "r²SCAN puts the magnetic metals Cr, Fe and Co too low in energy beside many of their compounds, so one that has been made can seem unstable, most of all where that element is among its competing phases."], "caution": "The crystal's structure or ground state is in some doubt; see the notes after the results.", "structure": {"cell": {"a": 3.081, "c": 9.179}, "sites": [["Hf", "2g", 0, 0, 0.3284], ["Ti", "1a", 0, 0, 0], ["Fe", "1d", 0.5, 0.5, 0.5], ["Fe", "2h", 0.5, 0.5, 0.1565]], "relaxed_in": "r²SCAN", "starting_structure": "a calculated one from the Alexandria database"}, "values": {"log_moment_slope_with_log_volume": 11.6, "hydrostatic_bulk_modulus_GPa": 149}, "ground_state": {"method": "r²SCAN", "program": "dft", "energy_above_hull_meV_per_atom": 74, "magnetic_order": "ferrimagnetic", "kind_of_order_is_decided_in_this_method": false}, "notes_on_the_results": {"notes": ["With 2% less and more volume (steps of 0.02 in ln V), and the shape and atoms relaxed, in the same magnetic order, the pressure changes by +3.17 and −2.80 GPa, which is a bulk modulus of 149 GPa. Each 1% of volume changes a by 0.37% and c by 0.25%.", "The integral of the spin density's size, which is 0.56 μB per atom, changes by −23.67% when squeezed and by +22.63% when stretched, so d ln m/d ln V is 11.58. The net moment changes by −0.062 and +0.057 μB per formula unit.", "The remaining notes are on the crystal's structure and ground state.", "DFT often gives a metal weak moments that the real one lacks, so this one's may not be real."]}, "run_times": {"this_property": ["r²SCAN relaxation in a fixed cell, 6 runs (6 atoms, 1,014 k-points, spin-polarised): from 14 s (2 steps) to 21 s (3 steps) on 16 vCPUs (AMD EPYC), summing to 1.8 min."]}}